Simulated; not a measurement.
{"formula": "K2AgRhF6", "space_group": "Fm-3m", "property": "band gap", "method": {"name": "HSE06, without phonons or spin–orbit coupling, but for the values that name the coupling", "program": "dft", "known_error": "In our tests on 13 compounds of Ru, Rh or Os without moments, to which it gave under 2.3 eV, HSE06's gap was always wider than the measured one, by 0.35 eV on average."}, "notes": ["If this gap lies between the filled and the empty d levels of Rh, excitations within that shell can absorb light far below it.", "The change that spin–orbit coupling makes to the gap is from HSE06 made self-consistent with it."], "values": {"band_gap_eV": 3.75, "gap_type": "indirect", "valence_top_at": "L", "conduction_bottom_at": "X", "least_direct_gap_eV": 3.84, "least_direct_gap_at": "X", "band_gap_with_spin_orbit_eV": 3.66, "valence_top_with_spin_orbit_at": "Γ", "least_direct_gap_with_spin_orbit_eV": 3.75}, "structure": {"cell": {"a": 8.597}, "sites": [["K", "8c", 0.25, 0.25, 0.25], ["Ag", "4a", 0, 0, 0], ["Rh", "4b", 0.5, 0.5, 0.5], ["F", "24e", 0.2689, 0, 0]], "relaxed_in": "r²SCAN", "starting_structure": "a calculated one from the Materials Project"}, "ground_state": {"method": "r²SCAN", "program": "dft", "energy_above_hull_meV_per_atom": 16, "band_gap_eV": 2.05, "magnetic_order": "none"}, "notes_on_the_results": {"notes": ["The remaining notes are on the crystal's structure and ground state.", "The crystal lies 16 meV per atom above another structure of this formula, one from our own calculations in space group P2_1/c."]}, "run_times": {"this_property": ["HSE06 single point (10 atoms, 4×4×4 k-mesh): 10 s on 16 vCPUs (Intel Xeon).", "r²SCAN+SOC single point with band energies (10 atoms, 4×4×4 k-mesh, with a search for the band edges over many further k-points): 12 s on 16 vCPUs (Intel Xeon).", "HSE06+SOC single point (10 atoms, 4×4×4 k-mesh): 94 s on 16 vCPUs (Intel Xeon).", "Together these used 31 vCPU-minutes."]}}